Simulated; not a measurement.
{"material": "Sc₃RuC₄ on 6H-SiC(000-1)", "family": "contacts to silicon carbide", "design": {"semiconductor": "6H-SiC", "face": "(000-1)", "contact": "Sc3RuC4"}, "name": "Sc₃RuC₄ on 6H-SiC(000-1)", "semiconductor": "6H-SiC", "semiconductor_face": "(000-1)", "contact": "Sc3RuC4", "contact_structure": "relaxed from COD 4302610", "contact_space_group": "Immm", "spin": "none, so any magnetic order is left out", "terminating_element": null, "segregated_element": null, "method": "Periodic cells of alternating semiconductor and contact, each with two interfaces and its own orientation of the contact, which takes the strain. The learned potential PET-MAD chose each cell's endings and arrangement. Our DFT code then relaxed all but the semiconductor's middle in r²SCAN (PAW, 480 eV). A barrier joins r²SCAN's Fermi level to the bulk's HSE06 band edges through the electrostatic potential in that middle, with spin–orbit coupling in the valence edge. It is the named face's, and the interface energy is the mean of that face's and the opposite one's. The interface energy is against the bulk semiconductor and the strained contact, whose strain energy is the learned potential's, at the chemical potentials given, which are in the middle of any range that is left free, and against the pure element for any added atoms. That with no reservoir has each cell at the potentials that favour it least, of those that the two crystals allow. A relaxation has settled once its forces are under 0.12 eV/Å and the next step promises under 0.03 eV, or once they are under 0.35 eV/Å and two steps have gained under 0.03 eV.", "check_against_measurements": {"summary": "This method failed its comparison with measurements on such contacts. Against 8 published barriers of cleanly laid or reacted contacts on bare 6H-SiC, it was 0.39 eV off (root mean square), and 0.18 eV too high on average. Seven more, on oxygen-covered 3C-SiC, were 0.71 eV too low. Over all 15, the difference between two contacts was 0.51 eV off, which is worse than the 0.41 eV of predicting none, and had the right sign in only 12 of 23 pairs that differ by 0.2 eV or more. Most compounds, and interface energies, are unchecked. The calculated gaps are 0.11 to 0.14 eV under the measured ones in Hara's thesis (Kyoto University). So these values are this method's, and aren't known to be a real contact's.", "properties": {}}, "notes": ["with one cell, the barrier is that of the arrangement found, and another search could give a different one", "on this polar face the barrier is rough, as the potential's slope in the semiconductor's middle is followed in a straight line to the face", "every interface is clean and at 0 K; the search lets the outer 3 to 4 Å of each crystal mix, which for a reactive metal can take up most or all of the contact, as that may be only 11 Å thick", "the search is short and can miss the lowest arrangement, and the barriers have no image lowering or band bending", "the k-mesh is shifted to leave out the zone's centre, so states at a band's very edge aren't sampled; a negative barrier means that the Fermi level lies in the band, and its size is rough", "VASP supplied the band edges' small steps from the k-mesh to the true extrema, and the spin–orbit shift", "the search could add or remove outer atoms, so the element that meets the contact needn't be the one that usually ends this face"], "electron_barrier_eV": 0.73, "hole_barrier_eV": 2.18, "hse06_band_gap_eV": 2.91, "interface_energy_J_per_m2": 1.49, "interface_energy_with_no_reservoir_J_per_m2": 2.35, "values_are": "means over the cells", "cells_without_a_result": 0, "barrier_standard_error_eV": 0.27, "barrier_standard_error_is": "from the 0.27 eV by which such a contact's cells usually scatter", "chemical_potentials_against_the_elements_eV": {"Si": -0.36, "C": -0.36, "Sc": -0.64, "Ru": -1.92}, "cells": [{"contact_face": "(001)", "contact_strains_percent": [3.5, -4.2], "area_angstrom2": 73.8, "formula": "C128Ru10Sc39Si82", "electron_barrier_eV": 0.73, "hole_barrier_eV": 2.18, "interface_energy_J_per_m2": 1.49, "rough_electron_barrier_at_the_opposite_face_eV": 1.01, "k_mesh": [4, 4, 1], "largest_force_eV_per_angstrom": 0.088, "relaxation_settled": true, "thickest_mixed_layer_angstrom": 0.0, "contact_atoms": 96, "contact_atoms_over_3.6_angstrom_from_the_semiconductors": 66, "structure_from_the_learned_potential": {"lattice_angstrom": [[6.153, 5.329, 0.0], [-4.615, 7.993, 0.0], [-0.619, -2.083, 38.334]], "species": ["C", "C", "C", "C", "C", "C", "C", "C", "C", "C", "Sc", "Sc", "Sc", "Sc", "Sc", "Sc", "Sc", "Sc", "Sc", "Sc", "C", "C", "C", "Si", "C", "C", "C", "C", "Si", "Si", "Si", "Si", "Si", "Si", "Si", "Si", "Si", "C", "C", "C", "C", "C", "C", "C", "C", "C", "Si", "Si", "Si", "Si", "Si", "Si", "Si", "Si", "Si", "C", "C", "C", "C", "C", "C", "C", "C", "C", "Si", "Si", "Si", "Si", "Si", "Si", "Si", "Si", "Si", "C", "C", "C", "C", "C", "C", "C", "C", "C", "Si", "Si", "Si", "Si", "Si", "Si", "Si", "Si", "Si", "C", "C", "C", "C", "C", "C", "C", "C", "C", "Si", "Si", "Si", "Si", "Si", "Si", "Si", "Si", "Si", "C", "C", "C", "C", "C", "C", "C", "C", "C", "Si", "Si", "Si", "Si", "Si", "Si", "Si", "Si", "Si", "C", "C", "C", "C", "C", "C", "C", "C", "C", "Si", "Si", "Si", "Si", "Si", "Si", "Si", "Si", "Si", "C", "C", "C", "C", "C", "C", "C", "C", "C", "Si", "Si", "Si", "Si", "Si", "Si", "Si", "Si", "Si", "C", "C", "C", "C", "C", "C", "C", "C", "C", "Si", "Si", "Si", "Si", "Si", "Si", "Si", "Si", "Si", "C", "C", "C", "C", "C", "C", "C", "C", "C", "Sc", "Sc", "Sc", "Sc", "Sc", "Sc", "Sc", "Sc", "Sc", "C", "C", "C", "C", "C", "C", "C", "C", "C", "C", "Ru", "Ru", "Ru", "Ru", "Ru", "Sc", "Sc", "Sc", "Sc", "Sc", "C", "C", "C", "C", "C", "C", "C", "C", "C", "C", "Sc", "Sc", "Sc", "Sc", "Sc", "Sc", "Sc", "Sc", "Sc", "Sc", "C", "C", "C", "C", "C", "C", "C", "C", "C", "C", "Ru", "Ru", "Ru", "Ru", "Ru", "Sc", "Sc", "Sc", "Sc", "Sc"], "cartesian_positions_angstrom": [[3.04, 7.049, -15.479], [2.364, 11.249, -15.2], [0.278, 2.238, -15.173], [3.461, 4.106, -15.152], [0.125, 3.63, -15.204], [-4.04, 7.309, -15.157], [-0.3, 6.452, -15.196], [-0.994, 10.711, -15.15], [-0.617, 7.825, -15.156], [2.842, 8.328, -15.102], [-1.824, 4.768, -14.654], [0.867, 9.501, -14.508], [1.618, 5.308, -14.487], [4.937, 5.959, -14.348], [-2.52, 8.939, -14.33], [2.183, 11.82, -12.92], [-0.588, 6.876, -12.899], [0.095, 3.156, -12.864], [3.617, 3.23, -12.84], [2.888, 8.54, -12.528], [-1.628, 4.706, -12.474], [1.147, 9.846, -12.386], [1.726, 4.593, -12.324], [3.06, 5.892, -12.334], [-2.456, 7.933, -12.2], [-0.557, 1.095, -12.199], [-1.884, 9.212, -12.182], [4.867, 5.126, -12.164], [-1.55, 4.53, -10.586], [1.41, 9.819, -10.527], [1.55, 4.454, -10.473], [-0.079, 1.679, -10.379], [-2.955, 7.23, -10.38], [-1.578, 9.717, -10.36], [4.671, 4.522, -10.348], [0.08, 7.119, -10.311], [3.063, 6.999, -10.231], [3.036, 8.887, -9.951], [-0.028, 3.536, -9.939], [3.114, 3.55, -9.858], [1.606, 11.592, -9.852], [-1.51, 6.226, -9.759], [-0.015, 8.904, -9.716], [-3.111, 8.922, -9.669], [1.531, 6.155, -9.645], [4.607, 6.207, -9.591], [-0.012, 3.556, -7.945], [3.065, 8.888, -7.948], [1.56, 11.559, -7.902], [3.088, 3.556, -7.898], [-1.531, 6.217, -7.874], [0.001, 8.888, -7.852], [-3.086, 8.891, -7.817], [1.534, 6.193, -7.804], [4.615, 6.21, -7.764], [3.075, 10.649, -7.287], [-1.546, 2.688, -7.276], [1.532, 2.689, -7.274], [0.013, 10.674, -7.27], [1.548, 7.996, -7.259], [-0.016, 5.308, -7.249], [-1.537, 7.993, -7.237], [1.548, 13.312, -7.21], [3.075, 5.307, -7.21], [3.075, 10.653, -5.367], [-1.533, 7.994, -5.344], [0.006, 10.664, -5.358], [4.614, 8.008, -5.36], [-0.008, 5.32, -5.349], [1.548, 7.997, -5.353], [0.006, -0.006, -5.329], [1.537, 2.676, -5.359], [3.075, 5.318, -5.328], [1.542, 11.541, -4.719], [-3.072, 8.888, -4.723], [3.079, 3.546, -4.718], [3.08, 8.884, -4.724], [-1.543, 6.214, -4.726], [0.007, 8.885, -4.728], [4.615, 6.223, -4.724], [-0.001, 3.551, -4.721], [1.534, 6.216, -4.724], [1.538, 11.546, -2.831], [-3.077, 8.882, -2.831], [3.077, 3.553, -2.831], [3.077, 8.882, -2.831], [-1.538, 6.217, -2.831], [0.0, 8.882, -2.831], [4.615, 6.217, -2.831], [0.0, 3.553, -2.831], [1.538, 6.217, -2.831], [4.615, 4.441, -2.204], [0.0, 1.776, -2.204], [1.538, 4.441, -2.204], [1.538, 9.77, -2.204], [-3.077, 7.105, -2.204], [-1.538, 9.77, -2.204], [3.077, 7.105, -2.204], [-1.538, 4.441, -2.204], [0.0, 7.105, -2.204], [4.615, 4.441, -0.317], [0.0, 1.776, -0.317], [1.538, 4.441, -0.317], [1.538, 9.77, -0.317], [-3.077, 7.105, -0.317], [-1.538, 9.77, -0.317], [3.077, 7.105, -0.317], [-1.538, 4.441, -0.317], [0.0, 7.105, -0.317], [3.077, 10.658, 0.307], [-1.538, 7.993, 0.307], [0.0, 10.658, 0.307], [4.615, 7.993, 0.307], [0.0, 5.329, 0.307], [1.538, 7.993, 0.307], [0.0, 0.0, 0.307], [1.538, 2.664, 0.307], [3.077, 5.329, 0.307], [3.077, 10.658, 2.2], [-1.538, 7.993, 2.2], [0.0, 10.658, 2.2], [4.615, 7.993, 2.2], [0.0, 5.329, 2.2], [1.538, 7.993, 2.2], [0.0, 0.0, 2.2], [1.538, 2.664, 2.2], [3.077, 5.329, 2.2], [4.615, 4.441, 2.831], [0.0, 1.776, 2.831], [1.538, 4.441, 2.831], [1.538, 9.77, 2.831], [-3.077, 7.105, 2.831], [-1.538, 9.77, 2.831], [3.077, 7.105, 2.831], [-1.538, 4.441, 2.831], [0.0, 7.105, 2.831], [4.613, 4.44, 4.719], [-0.002, 1.775, 4.716], [1.535, 4.436, 4.716], [1.543, 9.768, 4.713], [-3.076, 7.106, 4.715], [-1.54, 9.77, 4.713], [3.077, 7.102, 4.714], [-1.534, 4.437, 4.714], [0.001, 7.101, 4.71], [1.54, 11.546, 5.349], [-3.079, 8.884, 5.35], [3.072, 3.551, 5.353], [3.084, 8.876, 5.348], [-1.537, 6.213, 5.345], [0.002, 8.88, 5.335], [4.614, 6.218, 5.356], [-0.0, 3.546, 5.358], [1.538, 6.213, 5.347], [0.0, 8.88, 7.2], [1.536, 6.21, 7.222], [-3.084, 8.895, 7.225], [-1.535, 6.204, 7.219], [1.54, 11.542, 7.224], [3.064, 3.547, 7.232], [3.093, 8.87, 7.222], [4.614, 6.226, 7.236], [0.004, 3.541, 7.243], [1.541, 7.992, 7.832], [-0.007, 10.656, 7.834], [-1.543, 7.989, 7.822], [3.081, 5.329, 7.86], [-3.074, 5.315, 7.846], [0.005, 5.321, 7.859], [6.148, 5.328, 7.861], [1.535, 2.664, 7.903], [-1.53, 2.661, 7.91], [-0.01, 10.601, 9.695], [1.564, 8.043, 9.696], [-1.554, 8.053, 9.677], [3.048, 5.33, 9.731], [3.087, 10.579, 9.717], [-0.01, 0.064, 9.729], [-0.006, 5.269, 9.739], [1.525, 2.655, 9.83], [-1.482, 2.691, 9.834], [-0.004, 8.894, 10.366], [1.543, 11.494, 10.364], [3.067, 3.537, 10.427], [1.537, 6.222, 10.392], [-1.537, 6.187, 10.375], [3.083, 8.87, 10.441], [-3.075, 8.888, 10.443], [0.028, 3.574, 10.518], [4.607, 6.227, 10.499], [-3.075, 7.046, 11.725], [-0.006, 7.167, 11.718], [4.62, 4.277, 11.771], [3.004, 7.205, 12.01], [1.612, 4.504, 12.299], [1.62, 9.827, 12.782], [-1.614, 9.515, 12.768], [-1.32, 4.638, 12.811], [-0.21, 1.402, 12.905], [-0.162, 11.13, 13.691], [0.322, 8.06, 13.67], [1.395, 2.636, 13.684], [3.339, 8.686, 13.796], [-3.0, 6.226, 13.721], [-3.142, 7.73, 13.736], [0.559, 6.586, 13.706], [4.085, 4.561, 13.786], [0.441, 3.666, 13.854], [4.014, 7.457, 13.876], [0.612, 5.284, 15.3], [0.054, 9.616, 15.256], [3.981, 5.909, 15.348], [-2.962, 4.826, 15.316], [1.465, 1.109, 15.3], [1.982, 7.67, 15.328], [1.373, 12.126, 15.196], [-0.822, 2.958, 15.554], [-1.325, 7.135, 15.164], [2.65, 3.529, 15.346], [0.394, 6.766, 16.896], [-0.181, 11.054, 16.89], [3.744, 7.32, 16.992], [-3.017, 6.266, 16.886], [1.074, 2.507, 16.925], [0.846, 3.908, 16.952], [0.201, 8.163, 16.884], [4.222, 4.454, 16.926], [3.526, 8.725, 16.967], [-3.126, 7.654, 16.884], [2.298, 5.616, 17.681], [1.669, 9.885, 17.678], [-0.446, 0.806, 17.658], [-1.101, 5.107, 17.662], [-1.665, 9.343, 17.669], [0.28, 7.484, 19.151], [4.319, 3.754, 19.164], [3.691, 8.026, 19.19], [-3.086, 6.955, 19.163], [0.935, 3.214, 19.146], [2.19, 6.311, 19.936], [1.595, 10.576, 19.95], [-0.52, 1.525, 19.902], [-1.218, 5.781, 19.906], [-1.778, 10.058, 19.927], [1.751, 9.173, 19.935], [5.804, 5.445, 19.917], [-0.982, 4.384, 19.904], [-1.597, 8.652, 19.929], [2.422, 4.919, 19.914], [1.884, 7.745, 21.516], [1.397, 12.013, 21.567], [-0.604, 2.987, 21.504], [-1.44, 7.201, 21.549], [2.616, 3.501, 21.537], [-2.773, 4.794, 21.527], [1.252, 1.058, 21.54], [0.546, 5.381, 21.473], [-0.031, 9.636, 21.554], [4.064, 5.953, 21.463]]}, "structure_relaxed_in_r2scan": {"lattice_angstrom": [[6.153, 5.329, 0.0], [-4.615, 7.993, 0.0], [-0.727, -2.04, 38.432]], "species": ["C", "C", "C", "C", "C", "C", "C", "C", "C", "C", "Sc", "Sc", "Sc", "Sc", "Sc", "Sc", "Sc", "Sc", "Sc", "Sc", "C", "C", "C", "Si", "C", "C", "C", "C", "Si", "Si", "Si", "Si", "Si", "Si", "Si", "Si", "Si", "C", "C", "C", "C", "C", "C", "C", "C", "C", "Si", "Si", "Si", "Si", "Si", "Si", "Si", "Si", "Si", "C", "C", "C", "C", "C", "C", "C", "C", "C", "Si", "Si", "Si", "Si", "Si", "Si", "Si", "Si", "Si", "C", "C", "C", "C", "C", "C", "C", "C", "C", "Si", "Si", "Si", "Si", "Si", "Si", "Si", "Si", "Si", "C", "C", "C", "C", "C", "C", "C", "C", "C", "Si", "Si", "Si", "Si", "Si", "Si", "Si", "Si", "Si", "C", "C", "C", "C", "C", "C", "C", "C", "C", "Si", "Si", "Si", "Si", "Si", "Si", "Si", "Si", "Si", "C", "C", "C", "C", "C", "C", "C", "C", "C", "Si", "Si", "Si", "Si", "Si", "Si", "Si", "Si", "Si", "C", "C", "C", "C", "C", "C", "C", "C", "C", "Si", "Si", "Si", "Si", "Si", "Si", "Si", "Si", "Si", "C", "C", "C", "C", "C", "C", "C", "C", "C", "Si", "Si", "Si", "Si", "Si", "Si", "Si", "Si", "Si", "C", "C", "C", "C", "C", "C", "C", "C", "C", "Sc", "Sc", "Sc", "Sc", "Sc", "Sc", "Sc", "Sc", "Sc", "C", "C", "C", "C", "C", "C", "C", "C", "C", "C", "Ru", "Ru", "Ru", "Ru", "Ru", "Sc", "Sc", "Sc", "Sc", "Sc", "C", "C", "C", "C", "C", "C", "C", "C", "C", "C", "Sc", "Sc", "Sc", "Sc", "Sc", "Sc", "Sc", "Sc", "Sc", "Sc", "C", "C", "C", "C", "C", "C", "C", "C", "C", "C", "Ru", "Ru", "Ru", "Ru", "Ru", "Sc", "Sc", "Sc", "Sc", "Sc"], "cartesian_positions_angstrom": [[3.107, 7.05, -15.407], [2.439, 11.251, -15.222], [0.341, 2.237, -15.184], [3.482, 4.091, -15.201], [0.156, 3.626, -15.247], [-3.983, 7.306, -15.174], [-0.247, 6.439, -15.239], [-0.899, 10.707, -15.187], [-0.548, 7.812, -15.191], [2.9, 8.37, -15.193], [-1.766, 4.791, -14.65], [0.94, 9.483, -14.527], [1.64, 5.284, -14.488], [5.032, 5.94, -14.323], [-2.421, 8.918, -14.362], [2.255, 11.802, -12.942], [-0.506, 6.868, -12.914], [0.123, 3.134, -12.934], [3.677, 3.23, -12.92], [2.953, 8.536, -12.521], [-1.627, 4.745, -12.462], [1.171, 9.83, -12.39], [1.725, 4.608, -12.331], [3.078, 5.879, -12.358], [-2.389, 7.953, -12.225], [-0.612, 1.188, -12.198], [-1.883, 9.248, -12.188], [4.885, 5.128, -12.17], [-1.542, 4.542, -10.58], [1.405, 9.806, -10.528], [1.551, 4.46, -10.474], [-0.099, 1.699, -10.394], [-2.951, 7.216, -10.356], [-1.582, 9.729, -10.351], [4.687, 4.523, -10.348], [0.067, 7.113, -10.357], [3.067, 6.994, -10.237], [3.041, 8.879, -9.945], [-0.025, 3.548, -9.915], [3.113, 3.558, -9.847], [1.603, 11.577, -9.84], [-1.517, 6.226, -9.729], [-0.027, 8.902, -9.718], [-3.125, 8.924, -9.681], [1.532, 6.162, -9.65], [4.608, 6.204, -9.581], [-0.008, 3.556, -7.94], [3.065, 8.885, -7.944], [1.561, 11.554, -7.898], [3.093, 3.558, -7.9], [-1.534, 6.214, -7.868], [-0.004, 8.887, -7.864], [-3.091, 8.892, -7.829], [1.532, 6.194, -7.818], [4.613, 6.209, -7.768], [3.073, 10.646, -7.268], [-1.545, 2.686, -7.266], [1.536, 2.686, -7.267], [0.013, 10.671, -7.257], [1.543, 7.996, -7.257], [-0.012, 5.311, -7.24], [-1.542, 7.995, -7.234], [1.546, 13.311, -7.206], [3.073, 5.31, -7.202], [3.073, 10.65, -5.362], [-1.537, 7.993, -5.348], [0.003, 10.665, -5.356], [4.613, 8.009, -5.36], [-0.008, 5.32, -5.351], [1.545, 7.998, -5.357], [0.006, -0.007, -5.332], [1.534, 2.675, -5.36], [3.073, 5.318, -5.331], [1.541, 11.542, -4.713], [-3.074, 8.888, -4.718], [3.075, 3.546, -4.712], [3.077, 8.882, -4.717], [-1.544, 6.214, -4.721], [0.003, 8.884, -4.724], [4.614, 6.223, -4.72], [-0.002, 3.552, -4.715], [1.533, 6.217, -4.719], [1.538, 11.546, -2.831], [-3.077, 8.882, -2.831], [3.077, 3.553, -2.831], [3.077, 8.882, -2.831], [-1.538, 6.217, -2.831], [0.0, 8.882, -2.831], [4.615, 6.217, -2.831], [0.0, 3.553, -2.831], [1.538, 6.217, -2.831], [4.615, 4.441, -2.204], [0.0, 1.776, -2.204], [1.538, 4.441, -2.204], [1.538, 9.77, -2.204], [-3.077, 7.105, -2.204], [-1.538, 9.77, -2.204], [3.077, 7.105, -2.204], [-1.538, 4.441, -2.204], [0.0, 7.105, -2.204], [4.615, 4.441, -0.317], [0.0, 1.776, -0.317], [1.538, 4.441, -0.317], [1.538, 9.77, -0.317], [-3.077, 7.105, -0.317], [-1.538, 9.77, -0.317], [3.077, 7.105, -0.317], [-1.538, 4.441, -0.317], [0.0, 7.105, -0.317], [3.077, 10.658, 0.307], [-1.538, 7.993, 0.307], [0.0, 10.658, 0.307], [4.615, 7.993, 0.307], [0.0, 5.329, 0.307], [1.538, 7.993, 0.307], [0.0, 0.0, 0.307], [1.538, 2.664, 0.307], [3.077, 5.329, 0.307], [3.077, 10.658, 2.2], [-1.538, 7.993, 2.2], [0.0, 10.658, 2.2], [4.615, 7.993, 2.2], [0.0, 5.329, 2.2], [1.538, 7.993, 2.2], [0.0, 0.0, 2.2], [1.538, 2.664, 2.2], [3.077, 5.329, 2.2], [4.615, 4.441, 2.831], [0.0, 1.776, 2.831], [1.538, 4.441, 2.831], [1.538, 9.77, 2.831], [-3.077, 7.105, 2.831], [-1.538, 9.77, 2.831], [3.077, 7.105, 2.831], [-1.538, 4.441, 2.831], [0.0, 7.105, 2.831], [4.614, 4.441, 4.721], [-0.002, 1.778, 4.718], [1.535, 4.439, 4.718], [1.543, 9.771, 4.717], [-3.075, 7.107, 4.717], [-1.541, 9.773, 4.715], [3.076, 7.104, 4.717], [-1.534, 4.438, 4.716], [-0.001, 7.103, 4.713], [1.541, 11.549, 5.346], [-3.081, 8.885, 5.342], [3.072, 3.555, 5.347], [3.083, 8.88, 5.345], [-1.538, 6.213, 5.34], [0.0, 8.883, 5.331], [4.613, 6.22, 5.35], [-0.0, 3.551, 5.354], [1.538, 6.215, 5.341], [0.0, 8.882, 7.207], [1.536, 6.213, 7.224], [-3.084, 8.896, 7.228], [-1.536, 6.206, 7.224], [1.54, 11.546, 7.234], [3.065, 3.55, 7.238], [3.094, 8.874, 7.233], [4.614, 6.229, 7.239], [0.009, 3.544, 7.25], [1.539, 7.99, 7.82], [-0.005, 10.661, 7.834], [-1.544, 7.987, 7.81], [3.078, 5.334, 7.856], [-3.074, 5.324, 7.852], [0.005, 5.329, 7.86], [6.147, 5.333, 7.857], [1.54, 2.663, 7.89], [-1.527, 2.662, 7.896], [-0.007, 10.606, 9.71], [1.567, 8.039, 9.692], [-1.551, 8.047, 9.675], [3.053, 5.339, 9.74], [3.088, 10.588, 9.742], [-0.009, 0.065, 9.74], [-0.002, 5.278, 9.758], [1.526, 2.656, 9.83], [-1.483, 2.697, 9.83], [-0.005, 8.883, 10.323], [1.541, 11.514, 10.371], [3.068, 3.548, 10.413], [1.544, 6.23, 10.414], [-1.528, 6.203, 10.39], [3.076, 8.868, 10.4], [-3.065, 8.875, 10.409], [0.028, 3.574, 10.483], [4.602, 6.22, 10.484], [-3.079, 7.065, 11.758], [0.009, 7.219, 11.74], [4.605, 4.272, 11.788], [3.038, 7.289, 12.044], [1.597, 4.49, 12.333], [1.592, 9.871, 13.008], [-1.636, 9.562, 12.911], [-1.323, 4.701, 13.011], [-0.232, 1.393, 13.058], [-0.174, 11.205, 13.743], [0.209, 8.091, 13.716], [1.374, 2.675, 13.724], [3.282, 8.698, 13.833], [-3.052, 6.258, 13.79], [-3.199, 7.739, 13.786], [0.385, 6.626, 13.789], [4.149, 4.633, 13.842], [0.424, 3.723, 13.888], [4.038, 7.505, 13.9], [0.597, 5.335, 15.393], [0.006, 9.646, 15.354], [3.941, 5.945, 15.421], [-3.043, 4.837, 15.419], [1.392, 1.162, 15.395], [1.93, 7.701, 15.357], [1.352, 12.178, 15.291], [-0.864, 3.021, 15.596], [-1.419, 7.153, 15.263], [2.616, 3.56, 15.374], [0.357, 6.81, 16.974], [-0.239, 11.1, 16.981], [3.698, 7.361, 17.048], [-3.055, 6.302, 16.981], [1.046, 2.547, 17.012], [0.8, 3.948, 17.023], [0.153, 8.196, 16.958], [4.166, 4.489, 16.996], [3.472, 8.765, 17.04], [-3.189, 7.693, 16.982], [2.258, 5.652, 17.758], [1.617, 9.929, 17.761], [-0.484, 0.857, 17.752], [-1.142, 5.123, 17.752], [-1.709, 9.378, 17.754], [0.245, 7.52, 19.227], [4.264, 3.802, 19.258], [3.638, 8.057, 19.253], [-3.125, 6.981, 19.247], [0.903, 3.244, 19.23], [2.147, 6.358, 20.012], [1.541, 10.616, 20.036], [-0.577, 1.56, 19.994], [-1.24, 5.819, 19.986], [-1.824, 10.098, 20.025], [1.718, 9.215, 20.019], [5.762, 5.481, 20.004], [-1.02, 4.417, 19.984], [-1.631, 8.692, 20.028], [2.366, 4.955, 20.019], [1.814, 7.773, 21.588], [1.335, 12.05, 21.649], [-0.634, 3.016, 21.581], [-1.408, 7.247, 21.616], [2.514, 3.534, 21.676], [-2.816, 4.824, 21.593], [1.199, 1.052, 21.62], [0.518, 5.401, 21.553], [-0.066, 9.701, 21.639], [4.003, 5.982, 21.56]]}}], "notes_on_the_results": {"notes": ["the search could add or remove atoms at the chemical potentials given, as if from a reservoir, and the interface energy includes what that gained; had the two crystals been their only source, with pure elements left over, the same cells would give 2.35 J/m², or less if those elements reacted in turn"]}, "run_times": ["structure search with the learned potential PET-MAD, 2 runs (187 to 259 atoms): 910 to 1,407 s each on 16 vCPUs (AMD EPYC).", "r²SCAN relaxation in our DFT code (259 atoms): 437 s on 16 vCPUs (AMD EPYC).", "r²SCAN single point in our DFT code (259 atoms): 2,182 s on 16 vCPUs (AMD EPYC)."]}